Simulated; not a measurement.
{"formula": "YbBi2O4Cl", "space_group": "P4/mmm", "property": "magnetic ground state among collinear orders", "method": {"name": "r²SCAN", "program": "dft", "known_error": "On compounds of Ce, Yb and the actinides in our tests, it told rightly whether a magnet has a net moment or is an antiferromagnet in 29 of 41, and gave moments to 30 of 43 that have no magnetic order."}, "notes": ["The moments are spins alone, and a site's is that within a sphere whose radius is about 0.4 of its atom's shortest bond.", "The values with spin–orbit coupling rest on a further run, with no atom moved and the spins started along c. All the others leave it out.", "r²SCAN binds trivalent Yb too weakly, by about 0.6 eV for each Yb atom beyond its usual error, and divalent YbCl₂ by 0.4, in our tests against measurement. It also puts Yb's filled 4f levels too high, which narrows the gap of a compound of divalent Yb or closes it.", "Beside the open 4f shell of trivalent Ce, Eu or Yb, the gap in r²SCAN usually opens at the 4f levels, and was 4 to 8 times too narrow in our tests on five oxides.", "With spin–orbit coupling a gap in r²SCAN is usually too narrow, so it needn't be nearer the real one than the gap without."], "caution": "Some of these results are doubtful; see the notes after them.", "structure": {"cell": {"a": 3.835, "c": 8.955}, "sites": [["Yb", "1a", 0, 0, 0], ["Bi", "2h", 0.5, 0.5, 0.2762], ["O", "4i", 0, 0.5, 0.1511], ["Cl", "1b", 0, 0, 0.5]], "relaxed_in": "r²SCAN", "starting_structure": "a measured one from the Crystallography Open Database"}, "values": {"magnetic_order": "antiferromagnetic", "kind_of_order_is_decided_in_this_method": true, "net_moment_μB_per_formula_unit": 0.0, "site_moments_μB": {"Yb": [0.91, -0.91]}, "with_spin_orbit": {"sizes_of_spin_moments_μB": {"Yb": 0.84}}, "without_it_on_the_same_k_points": {"sizes_of_spin_moments_μB": {"Yb": 0.91}}, "list_of_orders": [{"order": "the ground state's order (spins opposed in half of the Yb–Yb pairs at 3.83 Å and none at 8.95 Å)", "energy_meV_per_magnetic_atom": -3.5}, {"order": "spins opposed in half of the Yb–Yb pairs at 3.83 Å and all at 8.95 Å", "energy_meV_per_magnetic_atom": -3.4}, {"order": "spins opposed in all of the Yb–Yb pairs at 3.83 Å and none at 8.95 Å", "energy_meV_per_magnetic_atom": -1.7}, {"order": "spins opposed in all of the Yb–Yb pairs at 3.83 Å and all at 8.95 Å", "energy_meV_per_magnetic_atom": -1.7}, {"order": "parallel spins", "energy_meV_per_magnetic_atom": 0}]}, "measured": ["The measured magnetic order is antiferromagnetic, at low temperature (quoted by Kelly et al., arXiv:2603.09525, 2026).", "A real order can be non-collinear, or repeat over a longer distance than any of the few arrangements that are calculated.", "Measured: saturation moment per atom 0.225 μB (tetragonal P4/mmm, powder, in a saturating field, 0.4 K, isothermal magnetization up to 70 kOe)."], "ground_state": {"method": "r²SCAN", "program": "dft", "energy_above_hull_meV_per_atom": 0}, "notes_on_the_results": {"notes": ["By their coarse meshes of k-points, the list's energies can be several meV off.", "Spins are opposed in half of the Yb–Yb pairs at 3.83 Å and in all at 5.42 Å. The spins form alternating (100) layers, 3.8 Å apart.", "This is the lowest state found from seven collinear starts. The list's distances and energies, per Yb, are from rougher runs with fewer k-points, on the structure relaxed from parallel spins. With the full k-points, and relaxed only where that promised a gain, this state lies 3.5 meV per Yb below parallel spins. Relaxing this order promised next to no gain, so its structure is the one to which the parallel start relaxed. The list leaves out further states, from 0.0 up."]}}